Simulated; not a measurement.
{"formula": "Li3NiCoMnO6", "space_group": "C2", "property": "band gap", "method": {"name": "HSE06, without phonons or spin–orbit coupling", "program": "dft", "known_error": "In our tests on 44 magnetic insulators of 3d metals, HSE06 missed the measured gap, mostly an edge of absorption, by 0.7 eV on average, and was usually too wide."}, "notes": ["Whether the gap is direct is judged in the zone of the magnetic cell, which is twice as large as the crystal's primitive cell and folds its bands.", "If this gap lies between the filled and the empty d levels of Co, HSE06 may overstate it, since in pyrite it sets such levels over 1 eV farther apart than GW does (Zhang and Jiang, 2021, Front. Chem. 9, 747972).", "Excitations within a partly filled d shell can absorb light far below this gap.", "The remaining notes are on the crystal's structure and ground state.", "r²SCAN+U can choose the wrong magnetic order, or give one to a crystal that really has none."], "structure": {"cell": {"a": 4.962, "b": 8.574, "c": 5.014, "beta": 109.4}, "sites": [["Li", "2a", 0, 0, 0], ["Li", "2a", 0, 0.3328, 0], ["Li", "2a", 0, 0.6704, 0], ["Ni", "2b", 0, 0.1669, 0.5], ["Co", "2b", 0, 0.8336, 0.5], ["Mn", "2b", 0, 0.5, 0.5], ["O", "4c", 0.2223, 0.6654, 0.7264], ["O", "4c", 0.247, 0.4911, 0.2774], ["O", "4c", 0.2498, 0.3442, 0.7246]], "relaxed_in": "r²SCAN+U (U = 2.4 eV on Ni, 2.3 eV on Co and 1.7 eV on Mn)", "starting_structure": "a calculated one from the Materials Project"}, "values": {"band_gap_eV": 3.33, "gap_type": "indirect", "least_direct_gap_eV": 3.42, "sizes_of_the_largest_moments_within_atomic_spheres_μB": {"Mn": 2.68, "Ni": 1.68}}, "ground_state": {"method": "r²SCAN+U", "program": "dft", "energy_above_hull_meV_per_atom": 12, "band_gap_eV": 2.15, "magnetic_order": "antiferromagnetic"}, "run_times": {"this_property": ["HSE06 single point with band energies (24 atoms, 40 k-points, bands at 8 k-points, spin-polarised): 58 s on 16 vCPUs (AMD EPYC)."]}}